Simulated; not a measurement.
{"formula": "KMnAs", "space_group": "P4/nmm", "property": "Bader charges", "method": {"name": "r²SCAN+rVV10, with Bader's analysis of the density", "program": "our DFT code", "known_error": "In our tests on over 100 crystals, our DFT code's and VASP's mean charges of an element differed by 0.01 e in the median, and by about 0.3 e at most, in perchlorates, where our DFT code's match a calculation with all the electrons."}, "notes": ["A Bader charge is not an oxidation state: in a salt it's usually smaller, and in an alloy it also counts how the atoms share the space.", "Our own script averages the atoms' charges, and gives any maximum of the density on a bond between two like atoms of a non-metal or metalloid to those atoms.", "The remaining notes are on the crystal's structure and ground state.", "Without a U, the gap in r²SCAN+rVV10 of a compound with moments on an open d shell can be several times too narrow.", "r²SCAN+rVV10 can choose the wrong magnetic order, or give one to a crystal that really has none."], "values": {"mean_charges_e": {"K": 0.73, "Mn": 0.79, "As": -1.53}, "mean_basin_volumes_Å3": {"K": 22.3, "Mn": 14.7, "As": 35.6}}, "structure": {"origin_choice": 2, "cell": {"a": 4.328, "c": 7.751}, "sites": [["K", "2c", 0.25, 0.25, 0.3547], ["Mn", "2a", 0.75, 0.25, 0], ["As", "2c", 0.25, 0.25, 0.8152]], "relaxed_in": "r²SCAN+rVV10", "starting_structure": "a calculated one from the Materials Project"}, "ground_state": {"method": "r²SCAN+rVV10", "program": "our DFT code", "energy_above_hull_meV_per_atom": 0, "magnetic_order": "antiferromagnetic"}, "run_times": {"this_property": ["Our DFT code, r²SCAN+rVV10 single point with Bader charges (12 atoms, 144 k-points, spin-polarised): 16 s on 16 vCPUs (AMD EPYC)."]}}